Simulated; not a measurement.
{"formula": "MoPd2Au", "space_group": "R-3m", "property": "plasma frequency and Fermi velocity", "method": {"name": "r²SCAN", "program": "The DFT code and BoltzTraP2 26.3.1", "known_error": "In our tests on 28 metals, its plasma frequencies missed the measured ones by 13% in the median and were mostly too high, most of all in the magnets Fe and FeSn, at 1.7 and 2.6 times the measured."}, "notes": ["BoltzTraP2 interpolated the bands from 338 irreducible k-points. The sums over the Fermi surface are at 300 K, without spin–orbit coupling. The plasma frequency is Drude's, unscreened. All electrons are taken to have one mean free path λ, which isn't calculated. Correlations that make electrons heavier are left out."], "structure": {"cell": {"a": 2.797, "c": 27.738}, "sites": [["Mo", "3a", 0, 0, 0], ["Pd", "6c", 0, 0, 0.2539], ["Au", "3b", 0, 0, 0.5]], "relaxed_in": "r²SCAN", "starting_structure": "a calculated one from the Alexandria database"}, "values": {"plasma_frequency_eV": 6.53, "rms_fermi_velocity_1e5_m_per_s": 4.8, "resistivity_times_mean_free_path_1e-16_ohm_m2": 7.09, "lowest_plasma_frequency_eV": 4.72, "highest_plasma_frequency_eV": 7.27, "resistivity_times_mean_free_path_along_best_axis_1e-16_ohm_m2": 5.76, "resistivity_times_mean_free_path_along_worst_axis_1e-16_ohm_m2": 13.2}, "ground_state": {"method": "r²SCAN", "program": "dft", "energy_above_hull_meV_per_atom": 58, "magnetic_order": "none"}, "notes_on_the_results": {"notes": ["The plasma frequency is 7.27 eV in the ab plane and 4.72 along c, with a root mean square of 6.53. On their own k-mesh, these sums have 1.11 states per eV and atom at the Fermi level.", "The resistivity times λ is 5.76 × 10⁻¹⁶ Ω m² in the ab plane and 13.2 along c, with a harmonic mean of 7.09."]}, "run_times": {"this_property": ["r²SCAN single point with band energies, 3 runs (4 atoms, 784 k-points): from 8 s (bands at 140 k-points) to 13 s (bands at 320 k-points) on 4 vCPUs (Intel Xeon), summing to 33 s.", "BoltzTraP2, band interpolation and Boltzmann transport, 2 runs (4 atoms, 8 bands): 10 s (140 irreducible k-points) and 11 s (338 irreducible k-points) on 4 vCPUs (AMD EPYC).", "Together these used 3.6 vCPU-minutes."]}}